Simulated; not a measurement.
{"formula": "C8H4F3N", "space_group": "P2_1/c", "property": "point defect", "of": {"defect": "S on F's site", "site": ["F", "4e", 0.1957, 0.6113, 0.2517]}, "method": {"name": "r²SCAN+rVV10 supercell at one k-point, searched from several starting structures in PBEsol, relaxed in VASP, given its energies by single points in our DFT code, corrected for its size, and set against HSE06's band edges", "program": "VASP 6.6.1 for the supercells' structures, with our DFT code for their energies, our DFT code for the band edges and the permittivity, and pydefect 0.10.1 for the correction", "known_error": "Twenty-four acceptors' levels were 0.26 eV from measured ones on average, and mostly too deep; formation energies were 0.5 eV off for Schottky and Frenkel pairs, nearly all in halides, and a like calculation of neutral oxygen vacancies was 0.8 eV off. All those tests but the oxygen vacancies' had VASP's energies for the supercells, and not our DFT code's. The cells weren't relaxed again in our DFT code, which would usually change the energies only slightly. A capture's relaxation and emission peak are more sensitive to that."}, "notes": ["The remaining notes are on the crystal's structure and ground state.", "In a crystal of molecules, the gap in r²SCAN+rVV10 was typically 35 to 45% narrower than by G₀W₀ in our tests."], "caution": "Some of these results are doubtful; see the notes after them.", "structure": {"cell": {"a": 7.926, "b": 5.893, "c": 15.403, "beta": 109.05}, "sites": [["C", "4e", 0.1589, 0.2392, 0.071], ["C", "4e", 0.1654, 0.1869, 0.4162], ["C", "4e", 0.2034, 0.1166, 0.5075], ["C", "4e", 0.2115, 0.0487, 0.3549], ["C", "4e", 0.2838, 0.5937, 0.037], ["C", "4e", 0.2931, 0.6593, 0.8847], ["C", "4e", 0.3274, 0.7315, 0.9747], ["C", "4e", 0.3415, 0.6936, 0.317], ["H", "4e", 0.0982, 0.1528, 0.894], ["H", "4e", 0.1837, 0.1012, 0.2842], ["H", "4e", 0.3106, 0.6482, 0.1074], ["H", "4e", 0.3877, 0.6049, 0.4966], ["N", "4e", 0.1241, 0.1209, 0.1226], ["F", "4e", 0.1957, 0.6113, 0.2517], ["F", "4e", 0.4359, 0.6915, 0.7728], ["F", "4e", 0.4404, 0.5131, 0.3572]], "relaxed_in": "r²SCAN+rVV10", "starting_structure": "a measured one from the Crystallography Open Database"}, "values": {"host_band_gap_eV": 4.77, "stable_charges": [1, 0, -1], "transition_levels": [{"charges": "+1/0", "above_valence_band_eV": 1.27, "below_conduction_band_eV": 3.5}, {"charges": "0/-1", "above_valence_band_eV": 2.75, "below_conduction_band_eV": 2.02}], "formation_energy_with_fermi_level_at_valence_band_top_eV": {"+1": 0.63, "0": 1.9, "-1": 4.65}, "formation_energy_with_fermi_level_in_mid_gap_eV": 1.9, "growth_for_these_energies": {"chemical_potentials_from_elements_at_0_K_eV": {"S": 0.0, "F": -2.54}, "in_equilibrium_with": ["the phases into which the crystal would decompose, in its place", "elemental C", "elemental S", "solid CF₄ from the Materials Project"]}, "unpaired_electrons": {"+1": 0, "0": 1, "-1": 0}, "capture_of_a_carrier": {"charge_before": -1, "captures": "hole", "zero_phonon_line_eV": 2.75, "relaxation_energy_eV": 0.32, "mean_phonon_energy_meV": 98, "huang_rhys_factor": null, "classical_barrier_to_nonradiative_capture_eV": null, "emission_peak_if_radiative_eV": 2.42, "emission_width_at_300_K_eV": 0.43}}, "ground_state": {"method": "r²SCAN+rVV10", "program": "our DFT code", "energy_above_hull_meV_per_atom": 314, "magnetic_order": "none"}, "notes_on_the_results": {"notes": ["Charges from +1 to −1 were calculated, in a supercell of 128 atoms whose images lie 9.9 Å apart. There, at one mean-value k-point, away from Γ, VASP relaxed twelve defect structures with PBEsol, and then, with r²SCAN+rVV10, the best at each charge that the defect held. A relaxation stops, often at its first step in the second functional, once it is predicted to gain under 4 meV more in the first or 8 meV in the second, and that gain is counted. One that runs out of steps may have up to 50 meV left. The size correction (after Kumagai and Oba) uses a static permittivity of 2.7 to 3.2 by axis. Of three sites it is on the one that is lowest at a charge of −1, by 0.12 and 0.26 eV in PBEsol. Its other charges were started only there, and on another site its levels may differ.", "Aligned by the mean electrostatic potential, HSE06's valence-band top lies 0.36 eV below r²SCAN+rVV10's, and its conduction-band bottom 0.41 eV above r²SCAN+rVV10's, whose gap is 4.00 eV with the supercell's settings. Unless it is said below, a deep level stays put while those edges move, so its depth changes by that edge's shift.", "The formation energies and levels are from single points in our DFT code with r²SCAN+rVV10, at the same k-point, on the structures that VASP relaxed: the perfect cell's and the defect's at charges of +1, 0 and −1. The elements' energies are our DFT code's too, as the chemical potentials are. The structures, the spins, the orbitals that decide which states count and the relaxation that follows a capture are VASP's. So are r²SCAN's own gap and band edges above.", "At a charge of −1, it has 1 C at 1.72 Å, where F had 1 C at 1.35 Å, and lies 0.3 Å off the site. At a charge of 0, with one unpaired electron and 69% of the atoms' spin on one S, it has 1 C at 1.76 Å, where F had 1 C at 1.35 Å, and lies 0.3 Å off the site. At a charge of +1, it has 1 N at 1.61 Å and 1 C at 1.88 Å, where F had 1 C at 1.35 Å, and lies 0.9 Å off the site, and one N atom has moved 2.1 Å towards the defect's site.", "By these energies the crystal can't form from F₂, H₂ and N₂ at 1000 K and 1 bar (−1.09 eV for F, −0.71 eV for H and −1.03 eV for N), so, of the growths that its competing phases allow, the one that needs the least of those gases is taken, whether or not it is the best. These energies put the crystal 313 meV per atom above its competing phases of other formulas, so it is taken as level with them, which narrows the chemical potentials' range or fixes them.", "At a charge of −1 the defect can capture a hole from the valence-band top, which frees 2.75 eV. The atoms then move, by 3.4 amu^½ Å in mass-weighted distance, and give 0.32 eV to phonons, so the emission peaks at 2.42 eV. Of that relaxation, 0.10 eV is the correction for the cell's size, mostly for the ions' polarisation beyond it. The motion and its forces are only those within the cell. By the forces that set off that motion, the phonons' mean energy is 98 meV. That makes the band 0.42 eV wide at half its height in the cold, and 0.43 eV at 300 K. The classical barrier to capture and the Huang–Rhys factor are too sensitive to the small forces that were left on the initial structure to be given. Any error in HSE06's gap passes into these energies. Stiff modes rule the phonons' mean energy, and far softer ones the atoms' motion, so a Huang–Rhys factor made from that energy couldn't be trusted. In our tests in GaN, this method's emission peaks were 0.15 to 0.9 eV too low.", "With the Fermi level less than 0.12 eV below the conduction-band bottom its energy is below zero, so it would form until it had pushed the Fermi level back. No growth is in equilibrium with so unstable a crystal. Its own atoms' chemical potentials are on average 0.31 eV higher than those that are used, and one element's may be many times that, which would shift the formation energies, but not the levels. The supercell's shape and volume were held, and the strain around this S reaches its images, so the formation energies may be too high or too low.", "Only the nearest neighbours are listed, so longer bonds may be left out. HSE06 often makes so wide a gap too narrow, by a few tenths of an eV or, in the widest, by over 2 eV, so levels may lie further from one edge or both than is given, and one just inside the true gap may be missed. The edges' error also passes into the formation energies of charged states, and of those with a shallow or localised carrier.", "The remaining notes are on the crystal's structure and ground state.", "Its volume ends 7% smaller than in the measured structure from which it began. The calculation leaves out thermal and zero-point expansion."]}, "run_times": {"this_property": ["Our DFT code, r²SCAN single point, 2 runs (64 atoms): 9 s (18 k-points) and 19 s (60 k-points) on 16 vCPUs (AMD EPYC).", "Our DFT code, r²SCAN single point with band energies, 4 runs (64 atoms): from 13 s (32 k-points, bands at 4 k-points) to 37 s (18 k-points, bands at 89 k-points) on 16 vCPUs (AMD EPYC), summing to 1.7 min.", "Our DFT code, HSE06 single point with band energies (64 atoms, 8 k-points, bands at 2 k-points): 3.9 min on 16 vCPUs (AMD EPYC).", "Our DFT code, r²SCAN DFPT Γ-point phonons, permittivity and Born charges with their ground state (64 atoms, 18 k-points, further k-points of its own for the field's response): 2.9 min on 16 vCPUs (AMD EPYC).", "pydefect, finite-size charge corrections, 13 runs: 2 to 3 s each on 4 vCPUs, summing to 33 s.", "Our DFT code, r²SCAN+rVV10 single point, 4 runs (128 atoms, 1 k-point): from 24 s (charged cell) to 65 s (spin-polarised) on 4 vCPUs (Intel Xeon), summing to 2.4 min.", "Our DFT code, r²SCAN+rVV10 single point with band energies (64 atoms, 32 k-points, bands at 4 k-points): 53 s on 4 vCPUs (Intel Xeon).", "Its runs, timed or not, include those on the perfect crystal, and any on an element, but not those behind its hull of competing phases."]}}